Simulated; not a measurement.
{"fragment": "MoHCp2", "formula": "MoC10H11", "abbreviations": {"Cp": "cyclopentadienyl, C5H5"}, "face": "Mo(111)", "about": "Part of a network of reactions for the thermal atomic layer deposition of Mo on itself. The slab was cut from the crystal at rev-vdW-DF2's lattice (a = 3.149 Å), and is 9.7 Å thick, with its lowest 50% of atoms held. In rev-vdW-DF2 its surface energy is 8% above that of the lowest face that was tried, (110). In rev-vdW-DF2's tests of this slab with Cl, CO and an adatom, a finer k-mesh than the energies' moved an energy of adsorption by up to 0.03 eV (1.5%), a wider cell (where the site was the same) by 0.010 eV (0.6%), and more held layers by 0.06 eV (3.7%), where the percentages are of those energies' mean size.", "method": "Plane-wave PAW DFT. rev-vdW-DF2 made the structures and vibrations, from starts that learned potentials proposed, and r²SCAN+rVV10, optB88-vdW and RPBE are single points on those structures. optB88-vdW is close kin to rev-vdW-DF2, so their agreement shows little, and RPBE has no dispersion, so it binds large fragments too weakly. A star marks what is adsorbed. Each fragment is alone in its cell on a clean face, where a film that grows is crowded and rough. Energies are electronic, with no zero-point energy unless they say so. The slab is Mo108, with its lowest 54 atoms held, in a cell of 1.55 nm² by 27.5 Å, with a dipole correction. Its k-mesh is 2×2 shifted for structures and 2×2 shifted for energies, which are extrapolated from a Gaussian smearing of 0.2 eV. Each energy had a search for lower electronic states. rev-vdW-DF2's also tested for a magnet, and the other methods have spin only where it found one. Free molecules and solids were relaxed in rev-vdW-DF2 too, in cells and meshes of their own, and each method has one cutoff for them and the slab. Atoms count as bonded within 1.22 times the sum of their covalent radii plus 0.1 Å, and hollows of different stacking aren't told apart. Wavenumbers are with the slab held still, so by the reduced mass the stretch of a bond to one of its atoms is too low, by up to about half where that atom is much the lighter.", "search": "The learned potential PET-MAD relaxed 112 starts, which were made by docking it at random sites. It then tried 96 changes to the lowest. Another learned potential relaxed 144 more starts. DFT relaxed 4 of the proposed structures.", "known_errors": ["Against 9 binding energies of H, O and small molecules on Ru, Rh and Ir, derived from measurements, the mean absolute error was 0.33 eV (29% of the mean size) in rev-vdW-DF2, 0.49 (43%) in r²SCAN+rVV10, 0.33 (29%) in optB88-vdW and 0.29 (25%) in RPBE. In rev-vdW-DF2, all of them were too strong. RPBE's error is mostly that of NH₃ and two alkanes, which it binds too weakly or not at all. In rev-vdW-DF2, 7 differences between them of over 0.2 eV (0.61 on average) were 25% off, and 100% had the right sign. So rev-vdW-DF2 missed our pass mark (0.2 eV and 25%, with differences under 50% off and 85% right in sign). Trends between faces are barely tested. No measured case had a halogen, a precursor or a large ligand, or was on Mo or a compound.", "In all 26 whole reactions that were checked against tabulated enthalpies (of metal halides, carbonyls and RuO₄), all four methods put the way from the gaseous precursor to the film too far uphill, by a mean 1.6 to 1.9 eV a molecule (47% to 57% of the mean size). Their spread doesn't show this error, and how it's shared among the steps is unknown.", "A random 75 early fragments were searched again, about three times as hard and from another seed. In rev-vdW-DF2 that found a state over 0.1 eV lower (3% of a mean formation energy) in 6 of them, by at most 0.8 eV. The larger ones among them had had about 50 to 65 starts on PET-MAD, where later ones have 112."], "first_starts_that_became_something_else_on_PET-MAD": {"MoH2(cyclo[CCHCHCHCH])(Cp)*": 9, "MoH(cyclo[CCHCHCHCH])(Cp)* + H*": 5, "MoH(Cp)* + (Cp)*": 5, "MoCp2* + H*": 2, "others": 1}, "formation_energy_eV": {"reaction": "Mo(solid) + 10 CH4(g) → MoHCp2* + 14.5 H2(g)", "rev-vdW-DF2": 7.16, "r²SCAN+rVV10": 8.07, "optB88-vdW": 7.21, "RPBE": 10.57, "range": "3.41 eV, 41% of their mean size (0.91 eV without RPBE)", "signs": "agree"}, "in_rev-vdW-DF2": {"bonded": "Mo to 7 Mo; C to 1 Mo (×10); H to 1 Mo", "bonds_to_the_slab_Å": {"Mo1–Mo(s)": [2.44, 2.62, 2.7, 2.72, 3.0, 3.02, 3.14], "C2–Mo(s)": [2.35], "C4–Mo(s)": [2.32], "C6–Mo(s)": [2.4], "C8–Mo(s)": [2.44], "C10–Mo(s)": [2.42], "C12–Mo(s)": [2.39], "C14–Mo(s)": [2.42], "C16–Mo(s)": [2.42], "C18–Mo(s)": [2.35], "C20–Mo(s)": [2.34], "H22–Mo(s)": [1.94]}, "own_bonds_Å": {"Mo1–C4": 2.59, "C2–C4": 1.44, "C4–C6": 1.44, "C6–C8": 1.41, "C2–C10": 1.42, "C8–C10": 1.43, "C12–C14": 1.43, "C14–C16": 1.41, "Mo1–C18": 2.64, "C16–C18": 1.44, "C12–C20": 1.43, "C18–C20": 1.43, "Mo1–H22": 1.88}, "bader_charge_e": -1.17, "bader_charges_e": {"Mo1": 0.33, "C2": -0.13, "C4": -0.23, "C6": -0.12, "C8": -0.12, "C10": -0.14, "C12": -0.17, "C14": -0.12, "C16": -0.13, "C18": -0.22, "C20": -0.12}, "work_function_eV": {"clean": 4.27, "with_it": 3.76}, "d_band_centre_of_the_bonded_atoms_when_clean_eV": -0.17, "largest_move_of_a_slab_atom_Å": 0.37, "wavenumbers_cm-1": "52 71 91 97 113 137 148 160 208 234 238 276 280 294 296 361 556 559 560 561 707 726 736 745 749 754 771 782 799 804 836 839 844 847 956 974 984 986 1026 1028 1031 1053 1091 1095 1098 1214 1229 1302 1320 1329 1346 1349 1386 1390 1391 1399 3014 3023 3046 3065 3084 3115 3134 3137 3141 3178", "poses_and_their_eV_above_it_on_the_structures_mesh": [["Mo to 7 Mo; C to 1 Mo (×10); H to 1 Mo", 0.0], ["Mo to 7 Mo; C to 1 Mo (×7); C to 2 Mo (×2); H to 1 Mo", 0.29], ["Mo to 7 Mo; C to 1 Mo (×4); C to 2 Mo (×4); H to 2 Mo", 0.37]], "structure_Å": "Mo1 0.00 0.00 0.91; C2 -1.99 2.45 2.43; H3 -1.32 3.29 2.56; C4 -1.68 1.05 2.58; H5 -0.78 0.64 3.06; C6 -2.90 0.30 2.42; H7 -3.00 -0.77 2.54; C8 -3.93 1.23 2.16; H9 -4.99 0.97 2.03; C10 -3.38 2.55 2.17; H11 -3.96 3.47 2.09; C12 3.81 1.91 2.08; H13 4.85 2.21 1.96; C14 2.71 2.82 2.26; H15 2.75 3.90 2.17; C16 1.56 2.06 2.59; H17 0.60 2.48 2.86; C18 1.93 0.67 2.58; H19 1.34 -0.18 2.95; C20 3.33 0.59 2.27; H21 3.93 -0.32 2.26; H22 -0.12 -1.62 1.84; Mo(s) -0.01 0.14 -1.53; Mo(s) 2.24 -1.19 -0.69; Mo(s) -0.02 2.72 -0.66; Mo(s) -2.26 -1.20 -0.69; Mo(s) 0.01 -2.50 0.11; Mo(s) -2.29 1.36 0.36; Mo(s) 2.24 1.39 0.36"}, "doubts": ["Some of these results are doubtful; see the notes after them."], "notes_on_the_results": {"doubts": ["It has a ring that lies on the slab, and holds its Mo by only one carbon, so it's well on the way to splitting.", "In DFT 1 of its 4 starts didn't stay whole, and the lowest of those became MoCp2* + H*, so this minimum may be a high and short-lived one, whose energy is no guide to how strongly the face binds it."]}, "run_times": ["a search for a fragment's poses with the learned potential PET-MAD (130 atoms): 1,346 s on 16 vCPUs (AMD EPYC).", "relaxations with a learned potential, and not DFT (130 atoms): 46 s on one shared H100.", "rev-vdW-DF2 relaxation of a slab, 5 runs (108 to 130 atoms): 110 to 970 s each on 16 vCPUs (AMD EPYC, Intel Xeon).", "rev-vdW-DF2 single point on a slab, with a search for lower electronic states, 3 runs (108 to 130 atoms): 54 to 739 s each on 16 vCPUs (AMD EPYC).", "r²SCAN+rVV10 single point on a slab, with a search for lower electronic states, 2 runs (108 to 130 atoms): 330 to 1,043 s each on 16 vCPUs (Intel Xeon).", "optB88-vdW single point on a slab, with a search for lower electronic states, 2 runs (108 to 130 atoms): 64 to 138 s each on 16 vCPUs (AMD EPYC, Intel Xeon).", "RPBE single point on a slab, with a search for lower electronic states, 2 runs (108 to 130 atoms): 70 to 97 s each on 16 vCPUs (AMD EPYC).", "rev-vdW-DF2 force constants of an adsorbate by finite differences in the DFT code, 4 runs (130 atoms): 1,098 to 6,178 s each on 16 vCPUs (AMD EPYC, Intel Xeon)."]}